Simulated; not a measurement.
{"formula": "Sc4ZrRh", "space_group": "P4/mmm", "property": "Bader charges", "method": {"name": "r²SCAN, with Bader's analysis of the density", "program": "our DFT code", "known_error": "In our tests on over 100 crystals, our DFT code's and VASP's mean charges of an element differed by 0.01 e in the median, and by about 0.3 e at most, in perchlorates, where our DFT code's match a calculation with all the electrons."}, "notes": ["Sites are numbered by element in the order of the structure's list, and are given only where an element's atoms differ by 0.05 e or more.", "A Bader charge is not an oxidation state: in a salt it's usually smaller, and in an alloy it also counts how the atoms share the space.", "Our own script averages the atoms' charges, and gives any maximum of the density on a bond between two like atoms of a non-metal or metalloid to those atoms.", "Electrons between the atoms, as in an electride, count as an atom's unless the density has a maximum there."], "caution": "The crystal's structure or ground state is in some doubt; see the notes after the results.", "values": {"mean_charges_e": {"Sc": 0.92, "Zr": -1.38, "Rh": -2.29}, "charges_of_unlike_sites_e": {"Sc1": 1.17, "Sc2": 0.66}, "mean_basin_volumes_Å3": {"Sc": 16.6, "Zr": 35.2, "Rh": 29.4}}, "structure": {"cell": {"a": 3.282, "c": 12.171}, "sites": [["Sc", "2g", 0, 0, 0.3733], ["Sc", "2h", 0.5, 0.5, 0.1794], ["Zr", "1a", 0, 0, 0], ["Rh", "1d", 0.5, 0.5, 0.5]], "relaxed_in": "r²SCAN", "starting_structure": "a calculated one from the Alexandria database"}, "ground_state": {"method": "r²SCAN", "program": "our DFT code", "energy_above_hull_meV_per_atom": 80, "magnetic_order": "antiferromagnetic", "kind_of_order_is_decided_in_this_method": false}, "notes_on_the_results": {"notes": ["The remaining notes are on the crystal's structure and ground state.", "The magnetic order is undecided, since the lowest states are too close to rank with confidence. DFT often gives a metal weak moments that the real one lacks, so this one's may not be real."]}, "run_times": {"this_property": ["Our DFT code, r²SCAN single point with Bader charges (12 atoms, 338 k-points, spin-polarised): 30 s on 16 vCPUs (AMD EPYC)."]}}